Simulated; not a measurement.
{"formula": "CsErZnSe3", "space_group": "Cmcm", "property": "infrared spectrum", "method": {"name": "r²SCAN+rVV10, from the harmonic vibrations at Γ and the Born charges, with the response to a field in r²SCAN", "program": "our DFT code", "known_error": "In our tests of r²SCAN on 200 measured infrared and Raman lines of 41 crystals, half of the frequencies were within 1.6% and nine in ten within 7%, soft ones worst, but no intensity was compared with a measurement; none of those tests used our PAW files with 4f in the core."}, "notes": ["By symmetry, the optical modes are 5Ag + 4B1g + B2g + 5B3g, seen in Raman spectra alone; 6B1u + 6B2u + 4B3u, seen in infrared spectra alone; and 2Au, seen in neither.", "Only a few kinds of bond are examined in naming a mode's motion, so it may also stretch others.", "The lines are at their harmonic, transverse frequencies. Stability away from Γ wasn't calculated. Intensities are areas, averaged over directions and for a mole of the formula as it's written. A relative one has the largest as 100, and is null where symmetry forbids the line. Brackets give the direction of the field that is absorbed. Only the main shares of the kinetic energy are given.", "The remaining notes are on the crystal's structure and ground state.", "Er is calculated as trivalent, with its 4f electrons held in the core, so their moment and levels are left out. Its PAW file is pslibrary's, regenerated with an added f projector that was set by agreement with VASP.", "The gap in r²SCAN+rVV10 is usually too narrow, but the 4f levels that are left out, above all Pr's and Tb's, can really lie inside a wide gap, and make the real one narrower still."], "values": {"infrared_active_lines": 16, "strongest_line_cm-1": 129, "its_intensity_km_per_mol": 316, "total_intensity_km_per_mol": 956, "highest_polar_longitudinal_frequency_cm-1": 247, "lines": [{"frequency_cm-1": 38, "symmetry": "B1u (∥ c)", "relative_intensity": 0, "raman_active": false, "kinetic_energy": "Cs 41%, Er 33%, Se 25%"}, {"frequency_cm-1": 47, "symmetry": "B1g", "relative_intensity": null, "raman_active": true, "kinetic_energy": "Cs 89%"}, {"frequency_cm-1": 52, "symmetry": "Ag", "relative_intensity": null, "raman_active": true, "kinetic_energy": "Cs 51%, Se 27%, Zn 22%"}, {"frequency_cm-1": 52, "symmetry": "Au", "relative_intensity": null, "raman_active": false, "kinetic_energy": "Er 63%, Se 37%"}, {"frequency_cm-1": 53, "symmetry": "B3g", "relative_intensity": null, "raman_active": true, "kinetic_energy": "Cs 99%"}, {"frequency_cm-1": 57, "symmetry": "B3u (∥ a)", "relative_intensity": 0, "raman_active": false, "kinetic_energy": "Cs 75%, Er 17%"}, {"frequency_cm-1": 63, "symmetry": "B1u (∥ c)", "relative_intensity": 2, "raman_active": false, "kinetic_energy": "Cs 37%, Er 34%, Se 27%"}, {"frequency_cm-1": 76, "symmetry": "B2u (∥ b)", "relative_intensity": 6, "raman_active": false, "kinetic_energy": "Cs 44%, Er 28%, Se 20%"}, {"frequency_cm-1": 77, "symmetry": "B1g", "relative_intensity": null, "raman_active": true, "kinetic_energy": "Zn 52%, Se 38%"}, {"frequency_cm-1": 81, "symmetry": "Ag", "relative_intensity": null, "raman_active": true, "kinetic_energy": "Cs 48%, Se 31%, Zn 21%"}, {"frequency_cm-1": 83, "symmetry": "B3u (∥ a)", "relative_intensity": 2, "raman_active": false, "kinetic_energy": "Zn 44%, Se 32%, Er 22%"}, {"frequency_cm-1": 84, "symmetry": "B2u (∥ b)", "relative_intensity": 7, "raman_active": false, "kinetic_energy": "Se 34%, Cs 33%, Zn 27%"}, {"frequency_cm-1": 87, "symmetry": "B3g", "relative_intensity": null, "raman_active": true, "kinetic_energy": "Se 64%, Zn 36%"}, {"frequency_cm-1": 97, "symmetry": "B1u (∥ c)", "relative_intensity": 22, "raman_active": false, "kinetic_energy": "Er 43%, Se 39%, Zn 17%"}, {"frequency_cm-1": 111, "symmetry": "B2u (∥ b)", "relative_intensity": 0, "raman_active": false, "kinetic_energy": "Er 80%"}, {"frequency_cm-1": 127, "symmetry": "B2g", "relative_intensity": null, "raman_active": true, "kinetic_energy": "Se 100%"}, {"frequency_cm-1": 128, "symmetry": "Au", "relative_intensity": null, "raman_active": false, "kinetic_energy": "Se 63%, Er 37%"}, {"frequency_cm-1": 129, "symmetry": "B3u (∥ a)", "relative_intensity": 100, "raman_active": false, "kinetic_energy": "Se 62%, Er 33%"}, {"frequency_cm-1": 131, "symmetry": "B1g", "relative_intensity": null, "raman_active": true, "kinetic_energy": "Se 95%"}, {"frequency_cm-1": 148, "symmetry": "B3g", "relative_intensity": null, "raman_active": true, "kinetic_energy": "Se 96%"}, {"frequency_cm-1": 149, "symmetry": "B1u (∥ c)", "relative_intensity": 50, "raman_active": false, "kinetic_energy": "Se 52%, Er 38%"}, {"frequency_cm-1": 158, "symmetry": "B1g", "relative_intensity": null, "raman_active": true, "kinetic_energy": "Se 60%, Zn 40%", "motion": "stretches Zn–Se"}, {"frequency_cm-1": 159, "symmetry": "B3u (∥ a)", "relative_intensity": 24, "raman_active": false, "kinetic_energy": "Se 60%, Zn 40%", "motion": "stretches Zn–Se"}, {"frequency_cm-1": 159, "symmetry": "Ag", "relative_intensity": null, "raman_active": true, "kinetic_energy": "Se 98%"}, {"frequency_cm-1": 168, "symmetry": "B2u (∥ b)", "relative_intensity": 0, "raman_active": false, "kinetic_energy": "Se 94%"}, {"frequency_cm-1": 170, "symmetry": "B1u (∥ c)", "relative_intensity": 41, "raman_active": false, "kinetic_energy": "Se 79%, Er 19%"}, {"frequency_cm-1": 172, "symmetry": "Ag", "relative_intensity": null, "raman_active": true, "kinetic_energy": "Se 86%"}, {"frequency_cm-1": 173, "symmetry": "B2u (∥ b)", "relative_intensity": 14, "raman_active": false, "kinetic_energy": "Se 56%, Er 43%"}, {"frequency_cm-1": 190, "symmetry": "B3g", "relative_intensity": null, "raman_active": true, "kinetic_energy": "Se 100%"}, {"frequency_cm-1": 199, "symmetry": "Ag", "relative_intensity": null, "raman_active": true, "kinetic_energy": "Se 58%, Zn 42%", "motion": "stretches Zn–Se"}, {"frequency_cm-1": 221, "symmetry": "B2u (∥ b)", "relative_intensity": 17, "raman_active": false, "kinetic_energy": "Se 46%, Zn 43%", "motion": "stretches Zn–Se"}, {"frequency_cm-1": 235, "symmetry": "B1u (∥ c)", "relative_intensity": 17, "raman_active": false, "kinetic_energy": "Zn 56%, Se 39%", "motion": "stretches Zn–Se"}, {"frequency_cm-1": 236, "symmetry": "B3g", "relative_intensity": null, "raman_active": true, "kinetic_energy": "Zn 61%, Se 39%", "motion": "stretches Zn–Se"}]}, "structure": {"cell": {"a": 4.092, "b": 15.799, "c": 10.8}, "sites": [["Cs", "4c", 0, 0.2587, 0.25], ["Er", "4a", 0, 0, 0], ["Zn", "4c", 0, 0.5407, 0.25], ["Se", "4c", 0, 0.946, 0.25], ["Se", "8f", 0, 0.3817, 0.5564]], "relaxed_in": "r²SCAN+rVV10", "starting_structure": "a measured one from the Crystallography Open Database"}, "ground_state": {"method": "r²SCAN+rVV10", "program": "our DFT code", "energy_above_hull_meV_per_atom": 0, "magnetic_order_without_4f_moments": "none"}, "notes_on_the_results": {"notes": ["The Born charges, as means over directions and each element's atoms, are 1.42 for Cs, 3.49 for Er, 1.54 for Zn and −2.15 for Se. A line's dipole needn't follow from the mean Born charges, since their principal values run from 1.11 to 1.91 for Cs, from 1.66 to 4.47 for Er, from 0.81 to 1.93 for Zn and from −3.17 to −1.17 for Se."]}, "run_times": {"this_property": ["Our DFT code, r²SCAN+rVV10 finite-difference Γ-point phonons with their ground state (12 atoms, 81 k-points): 7.8 min on 16 vCPUs (AMD EPYC).", "Our DFT code, r²SCAN DFPT permittivity and Born charges with their ground state (12 atoms, 81 k-points, 768-point k-mesh for the field's response in a reduced basis): 7.6 min on 16 vCPUs (Intel Xeon).", "Together these used 4.1 vCPU-hours."]}}